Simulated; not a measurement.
{"formula": "Ag2PdP2O7", "space_group": "C2/c", "property": "large polarons", "method": {"name": "r²SCAN, by Fröhlich's model and Feynman's solution of it, from the band masses, the Born charges and the vibrations at Γ", "program": "dft", "known_error": "In our tests on six simple semiconductors and halides, the electrons' coupling lay within 20% of the value that follows from measurements in five (listed by Devreese, arXiv:cond-mat/0004497) and was half of it in CuCl (whose measured phonon we took from memory), and holes, edges of d or f bands and compounds of Pb, Bi or Po weren't tested."}, "notes": ["Masses are in electron masses, at the polar phonons' energy from each band edge, and α is the Fröhlich coupling. The model leaves out short-range forces, which can trap a carrier whatever its α.", "Here k is in the reciprocal vectors of the cell that is given.", "The remaining notes are on the crystal's structure and ground state.", "r²SCAN puts Cu's and Ag's filled d levels too high, so such a compound's gap is typically 0.8 to 1.5 eV too narrow, and can close."], "caution": "Some of these results are doubtful; see the notes after them.", "structure": {"cell": {"a": 16.272, "b": 5.554, "c": 8.56, "beta": 120.67}, "sites": [["Ag", "8f", 0.2435, 0.2056, 0.291], ["Pd", "4a", 0, 0, 0], ["P", "8f", 0.1023, 0.3429, 0.849], ["O", "4e", 0, 0.5245, 0.25], ["O", "8f", 0.1061, 0.1908, 0.003], ["O", "8f", 0.1068, 0.1918, 0.7028], ["O", "8f", 0.1792, 0.4692, 0.424]], "relaxed_in": "r²SCAN", "starting_structure": "a measured one from the Crystallography Open Database"}, "values": {"electron_frohlich_coupling": null, "electron_polaron_binding_meV": null, "electron_polaron_mass_m_e": null, "hole_frohlich_coupling": null, "hole_polaron_binding_meV": null, "hole_polaron_mass_m_e": null, "mean_longitudinal_polar_phonon_meV": null}, "ground_state": {"method": "r²SCAN", "program": "dft", "energy_above_hull_meV_per_atom": 0, "magnetic_order": "none"}, "notes_on_the_results": {"notes": ["A polar vibration is so soft that the coupling depends on small errors in the forces. The lowest polar one lies at 38 cm⁻¹, and its kinetic energy is 67% Ag, 15% O and 11% Pd. Adding (2.5 meV)² to the square of each vibration's energy changes the coupling by more than our limit of 8%.", "ε∞ is 3.78 and ε₀ is 8.53, and 1/ε∞ − 1/ε₀, as a mean over directions, is 0.144. The longitudinal polar modes that screen most lie between 6 and 143 meV. One mean stands for them only roughly. Of all this, only ε∞ counts as a value.", "Electrons, at a point near k = (1, 0.42, 0): the conductivity mass is 1.9, and α uses ⟨√m⟩² = 2.3. Summed over the polar modes, α is 5.51, and with a mean phonon of 29 meV the length √(ħ/2mω) is 7.6 Å. The polaron is bound by 176 meV, and its mass is 21. With the band's anisotropy, the coupling is taken to add to the polaron's mass as α = 6.66 would in a round band. By direction and band, the masses run from about 1.1 to 8.7 or more, so one mass stands for them only roughly. The polaron's binding and mass are unsure, since so strongly coupled a carrier may well trap itself and hop, which a large polaron's model doesn't describe. Another valley at Γ, 0.09 eV further from the gap, is left out. None of these numbers for the electrons counts as a value, since they rest on that soft vibration.", "Holes, at Γ: the conductivity mass is 2.2, and α uses ⟨√m⟩² = 2.3. Summed over the polar modes, α is 5.70, and with a mean phonon of 29 meV the length √(ħ/2mω) is 7.7 Å. The polaron is bound by 181 meV, and its mass is 13. The polaron's binding and mass are unsure, since so strongly coupled a carrier may well trap itself and hop, which a large polaron's model doesn't describe. Another valley at the zone-boundary point k = (0.5, 0.5, 0), 0.10 eV further from the gap, is left out. None of these numbers for the holes counts as a value, since they rest on that soft vibration.", "The lowest vibration at Γ, at 19 cm⁻¹, is too near zero to tell whether the crystal would distort."]}, "run_times": {"this_property": ["r²SCAN DFPT Γ-point phonons, permittivity and Born charges with their ground state (24 atoms, 50 k-points, further k-points of its own for the field's response): 2.0 min on 16 vCPUs (AMD EPYC).", "r²SCAN DFPT Γ-point phonons with their ground state (24 atoms, 200 k-points): 3.6 min on 16 vCPUs (AMD EPYC).", "r²SCAN single point with band energies, 4 runs (24 atoms, 36 k-points): from 10 s (bands at 22 k-points) to 22 s (bands at 197 k-points) on 16 vCPUs (AMD EPYC), summing to 63 s.", "r²SCAN single point with band energies, 3 runs (24 atoms, 36 k-points): from 26 s to 29 s (both of those: bands at 5 k-points) on 4 vCPUs (AMD EPYC), summing to 82 s.", "Together these used 1.9 vCPU-hours."]}}